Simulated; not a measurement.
{"series": "A molecule breaks one of a surface atom's bonds (the etchant: H₂O; the proton's relay: a group of the surface; the surface: β-Si₃N₄(0001) with 6.0 NH₂ and 6.0 NH per nm²; the site: 1; the atom's end groups at first: (OH); the kind of bond: one to the solid; the earlier steps' gas: H₂O)", "what_changes": "the number of earlier steps on that atom, and where an atom has unlike bonds the one that breaks", "about": "These values are gathered from the members' own records, and the series may have further members that aren't given here. A pair of members is compared in the methods that have both. The methods disagree on it if two put it in opposite orders, each by more than any stated margin, and it's otherwise too close to tell if one is within that margin. Signs are counted likewise. A percentage is null where the mean size is within the margin. Agreement between methods doesn't show that they're right.", "quantities": [{"quantity": "the barrier from the lowest earlier minimum on the surface to the saddle, in eV", "methods_and_checks": ["Plane-wave PAW DFT on slabs in VASP 6.6.1, with no zero-point terms. A learned potential proposed the structures, r²SCAN+rVV10 converged them, and any other method is a single point on those. Where 17 saddles from the same search were set against experiments, mostly for small molecules on silicon and metals, r²SCAN+rVV10's energy from the gas was off by 0.38 eV on average (70% of their mean size), and too low in 16. Against seven measured activation energies of eliminations from silanes, halodisilanes and germanes in the gas, r²SCAN+rVV10 with zero-point terms was off by 0.18 eV on average (8%), and missed our mark on the changes between like reactions (0.28 eV off, or about 100% of their mean size). On those molecules ωB97M-V (7%) and CCSD(T) (5%) met our marks. The highest step of one atom's removal didn't predict the measured activation energies of eight whole etches of Si and SiO₂, and missed our mark. Three of those, all by halogens or their atoms, had a stage for which no path to a stable product was found, and the other five were off by 0.8 eV on average (about 80%). These checks, and any counts of repeated searches, are from calculations in our DFT code, another code. The quickest 26 of 28 steps that were searched afresh in both codes had the same sort of outcome, though in one a search found only a part of the path. Their r²SCAN+rVV10 barriers and other energies differed by a mean 0.018 eV (under 2%), and by at most 0.05 eV but for two reaction energies (0.13 and 0.28 eV), whose searches probably found different products. The other 2 weren't compared. RPBE has no dispersion term, so can put a state that dispersion binds, as it does a large adsorbed molecule, far too high. The methods' agreement is therefore also counted without it. A value “on a cluster” is a hybrid's on the slab, corrected to the named method on a cluster that is cut from it, and so isn't independent of that hybrid's."]}, {"quantity": "the largest rise on the whole way from the reactants to the products, any desorption included, in eV", "methods_and_checks": ["Plane-wave PAW DFT on slabs in VASP 6.6.1, with no zero-point terms. A learned potential proposed the structures, r²SCAN+rVV10 converged them, and any other method is a single point on those. Where 17 saddles from the same search were set against experiments, mostly for small molecules on silicon and metals, r²SCAN+rVV10's energy from the gas was off by 0.38 eV on average (70% of their mean size), and too low in 16. Against seven measured activation energies of eliminations from silanes, halodisilanes and germanes in the gas, r²SCAN+rVV10 with zero-point terms was off by 0.18 eV on average (8%), and missed our mark on the changes between like reactions (0.28 eV off, or about 100% of their mean size). On those molecules ωB97M-V (7%) and CCSD(T) (5%) met our marks. The highest step of one atom's removal didn't predict the measured activation energies of eight whole etches of Si and SiO₂, and missed our mark. Three of those, all by halogens or their atoms, had a stage for which no path to a stable product was found, and the other five were off by 0.8 eV on average (about 80%). These checks, and any counts of repeated searches, are from calculations in our DFT code, another code. The quickest 26 of 28 steps that were searched afresh in both codes had the same sort of outcome, though in one a search found only a part of the path. Their r²SCAN+rVV10 barriers and other energies differed by a mean 0.018 eV (under 2%), and by at most 0.05 eV but for two reaction energies (0.13 and 0.28 eV), whose searches probably found different products. The other 2 weren't compared. RPBE has no dispersion term, so can put a state that dispersion binds, as it does a large adsorbed molecule, far too high. The methods' agreement is therefore also counted without it. A value “on a cluster” is a hybrid's on the slab, corrected to the named method on a cluster that is cut from it, and so isn't independent of that hybrid's."]}, {"quantity": "the saddle's energy from the gas, in eV", "methods_and_checks": ["Plane-wave PAW DFT on slabs in VASP 6.6.1, with no zero-point terms. A learned potential proposed the structures, r²SCAN+rVV10 converged them, and any other method is a single point on those. Where 17 saddles from the same search were set against experiments, mostly for small molecules on silicon and metals, r²SCAN+rVV10's energy from the gas was off by 0.38 eV on average (70% of their mean size), and too low in 16. Against seven measured activation energies of eliminations from silanes, halodisilanes and germanes in the gas, r²SCAN+rVV10 with zero-point terms was off by 0.18 eV on average (8%), and missed our mark on the changes between like reactions (0.28 eV off, or about 100% of their mean size). On those molecules ωB97M-V (7%) and CCSD(T) (5%) met our marks. The highest step of one atom's removal didn't predict the measured activation energies of eight whole etches of Si and SiO₂, and missed our mark. Three of those, all by halogens or their atoms, had a stage for which no path to a stable product was found, and the other five were off by 0.8 eV on average (about 80%). These checks, and any counts of repeated searches, are from calculations in our DFT code, another code. The quickest 26 of 28 steps that were searched afresh in both codes had the same sort of outcome, though in one a search found only a part of the path. Their r²SCAN+rVV10 barriers and other energies differed by a mean 0.018 eV (under 2%), and by at most 0.05 eV but for two reaction energies (0.13 and 0.28 eV), whose searches probably found different products. The other 2 weren't compared. RPBE has no dispersion term, so can put a state that dispersion binds, as it does a large adsorbed molecule, far too high. The methods' agreement is therefore also counted without it. A value “on a cluster” is a hybrid's on the slab, corrected to the named method on a cluster that is cut from it, and so isn't independent of that hybrid's."]}, {"quantity": "the adsorption energy, in eV", "methods_and_checks": ["Plane-wave PAW DFT on slabs in VASP 6.6.1, with no zero-point terms. A learned potential proposed the structures, r²SCAN+rVV10 converged them, and any other method is a single point on those. Where 17 saddles from the same search were set against experiments, mostly for small molecules on silicon and metals, r²SCAN+rVV10's energy from the gas was off by 0.38 eV on average (70% of their mean size), and too low in 16. Against seven measured activation energies of eliminations from silanes, halodisilanes and germanes in the gas, r²SCAN+rVV10 with zero-point terms was off by 0.18 eV on average (8%), and missed our mark on the changes between like reactions (0.28 eV off, or about 100% of their mean size). On those molecules ωB97M-V (7%) and CCSD(T) (5%) met our marks. The highest step of one atom's removal didn't predict the measured activation energies of eight whole etches of Si and SiO₂, and missed our mark. Three of those, all by halogens or their atoms, had a stage for which no path to a stable product was found, and the other five were off by 0.8 eV on average (about 80%). These checks, and any counts of repeated searches, are from calculations in our DFT code, another code. The quickest 26 of 28 steps that were searched afresh in both codes had the same sort of outcome, though in one a search found only a part of the path. Their r²SCAN+rVV10 barriers and other energies differed by a mean 0.018 eV (under 2%), and by at most 0.05 eV but for two reaction energies (0.13 and 0.28 eV), whose searches probably found different products. The other 2 weren't compared. RPBE has no dispersion term, so can put a state that dispersion binds, as it does a large adsorbed molecule, far too high. The methods' agreement is therefore also counted without it. A value “on a cluster” is a hybrid's on the slab, corrected to the named method on a cluster that is cut from it, and so isn't independent of that hybrid's."], "members": [{"member": "0, (*N)₂(*NH)Si(OH), bond to *NH (a back bond)", "note": "Its own record lists a doubt. The bond may stay as a dative one, so this is an addition across it.", "r²SCAN+rVV10": -0.56, "CCSD(T) on a cluster": -0.51, "HSE06-D3(BJ)": -0.53, "rev-vdW-DF2": -0.53, "RPBE": -0.25, "ωB97M-V on a cluster": -0.52}, {"member": "1, (*N)₂Si(OH)₂, bond to *N (a back bond)", "note": "Its own record lists a doubt. In its product the site's dative bond has parted too.", "r²SCAN+rVV10": -0.6, "HSE06-D3(BJ)": -0.57, "rev-vdW-DF2": -0.57, "RPBE": -0.26, "ωB97M-V on a cluster": -0.56}, {"member": "2, (*N)Si(OH)₃, bond to *N (a back bond)", "note": "Its own record lists a doubt.", "r²SCAN+rVV10": -0.66, "CCSD(T) on a cluster": -0.54, "HSE06-D3(BJ)": -0.59, "rev-vdW-DF2": -0.61, "RPBE": -0.27, "ωB97M-V on a cluster": -0.55}], "agreement": {"margin": 0.03, "all methods but CCSD(T) on a cluster and RPBE and ωB97M-V on a cluster": {"on_each_member's_sign": {"agree": 3, "disagree": 0}, "on_each_pair's_order": {"agree": 2, "disagree": 0, "too_close_to_tell": 1}}, "all methods": {"on_each_member's_sign": {"agree": 3, "disagree": 0}, "on_each_pair's_order": {"agree": 0, "disagree": 0, "too_close_to_tell": 3}}, "HSE06-D3(BJ) against r²SCAN+rVV10": {"on_each_member's_sign": {"agree": 3, "disagree": 0}, "on_each_pair's_order": {"agree": 2, "disagree": 0, "too_close_to_tell": 1}, "mean_difference": 0.0433, "mean_absolute_difference_as_percent_of_the_mean_size": 7.1, "mean_absolute_difference_in_changes_between_members_as_percent_of_their_mean_size": 40.0}, "rev-vdW-DF2 against r²SCAN+rVV10": {"on_each_member's_sign": {"agree": 3, "disagree": 0}, "on_each_pair's_order": {"agree": 3, "disagree": 0}, "mean_difference": 0.0367, "mean_absolute_difference_as_percent_of_the_mean_size": 6.0, "mean_absolute_difference_in_changes_between_members_as_percent_of_their_mean_size": 20.0}, "RPBE against r²SCAN+rVV10": {"on_each_member's_sign": {"agree": 3, "disagree": 0}, "on_each_pair's_order": {"agree": 0, "disagree": 0, "too_close_to_tell": 3}, "mean_difference": 0.347, "mean_absolute_difference_as_percent_of_the_mean_size": 57.1, "mean_absolute_difference_in_changes_between_members_as_percent_of_their_mean_size": 80.0}, "ωB97M-V on a cluster against r²SCAN+rVV10": {"on_each_member's_sign": {"agree": 3, "disagree": 0}, "on_each_pair's_order": {"agree": 1, "disagree": 0, "too_close_to_tell": 2}, "mean_difference": 0.0633, "mean_absolute_difference_as_percent_of_the_mean_size": 10.4, "mean_absolute_difference_in_changes_between_members_as_percent_of_their_mean_size": 70.0}, "CCSD(T) on a cluster against r²SCAN+rVV10": {"on_each_member's_sign": {"agree": 2, "disagree": 0}, "on_each_pair's_order": {"agree": 0, "disagree": 0, "too_close_to_tell": 1}, "mean_difference": 0.085, "mean_absolute_difference_as_percent_of_the_mean_size": 13.9, "mean_absolute_difference_in_changes_between_members_as_percent_of_their_mean_size": 70.0}}}, {"quantity": "the reaction energy, in eV", "methods_and_checks": ["Plane-wave PAW DFT on slabs in VASP 6.6.1, with no zero-point terms. A learned potential proposed the structures, r²SCAN+rVV10 converged them, and any other method is a single point on those. Where 17 saddles from the same search were set against experiments, mostly for small molecules on silicon and metals, r²SCAN+rVV10's energy from the gas was off by 0.38 eV on average (70% of their mean size), and too low in 16. Against seven measured activation energies of eliminations from silanes, halodisilanes and germanes in the gas, r²SCAN+rVV10 with zero-point terms was off by 0.18 eV on average (8%), and missed our mark on the changes between like reactions (0.28 eV off, or about 100% of their mean size). On those molecules ωB97M-V (7%) and CCSD(T) (5%) met our marks. The highest step of one atom's removal didn't predict the measured activation energies of eight whole etches of Si and SiO₂, and missed our mark. Three of those, all by halogens or their atoms, had a stage for which no path to a stable product was found, and the other five were off by 0.8 eV on average (about 80%). These checks, and any counts of repeated searches, are from calculations in our DFT code, another code. The quickest 26 of 28 steps that were searched afresh in both codes had the same sort of outcome, though in one a search found only a part of the path. Their r²SCAN+rVV10 barriers and other energies differed by a mean 0.018 eV (under 2%), and by at most 0.05 eV but for two reaction energies (0.13 and 0.28 eV), whose searches probably found different products. The other 2 weren't compared. RPBE has no dispersion term, so can put a state that dispersion binds, as it does a large adsorbed molecule, far too high. The methods' agreement is therefore also counted without it. A value “on a cluster” is a hybrid's on the slab, corrected to the named method on a cluster that is cut from it, and so isn't independent of that hybrid's."], "members": [{"member": "0, (*N)₂(*NH)Si(OH), bond to *NH (a back bond)", "note": "Its own record lists a doubt. The bond may stay as a dative one, so this is an addition across it.", "r²SCAN+rVV10": 0.96, "CCSD(T) on a cluster": 1.1, "HSE06-D3(BJ)": 1.08, "rev-vdW-DF2": 0.99, "RPBE": 1.73, "ωB97M-V on a cluster": 1.06}, {"member": "1, (*N)₂Si(OH)₂, bond to *N (a back bond)", "note": "Its own record lists a doubt. It's to the lowest product found, which is at another bond or site than the path. The path's own is -1.44 eV in r²SCAN+rVV10. The last earlier step costs about 1 eV or more in r²SCAN+rVV10, and the values here include the relief of any strain that it left.", "r²SCAN+rVV10": -1.68, "HSE06-D3(BJ)": -1.47, "rev-vdW-DF2": -1.49, "RPBE": -1.49}, {"member": "2, (*N)Si(OH)₃, bond to *N (a back bond)", "note": "Its own record lists a doubt.", "r²SCAN+rVV10": -0.07, "CCSD(T) on a cluster": -0.03, "HSE06-D3(BJ)": 0.01, "rev-vdW-DF2": -0.04, "RPBE": -0.89, "ωB97M-V on a cluster": -0.03}], "agreement": {"margin": 0.03, "all methods but CCSD(T) on a cluster and RPBE and ωB97M-V on a cluster": {"on_each_member's_sign": {"agree": 2, "disagree": 0, "too_close_to_tell": 1}, "on_each_pair's_order": {"agree": 3, "disagree": 0}}, "all methods": {"on_each_member's_sign": {"agree": 2, "disagree": 0, "too_close_to_tell": 1}, "on_each_pair's_order": {"agree": 3, "disagree": 0}}, "HSE06-D3(BJ) against r²SCAN+rVV10": {"on_each_member's_sign": {"agree": 2, "disagree": 0, "too_close_to_tell": 1}, "on_each_pair's_order": {"agree": 3, "disagree": 0}, "mean_difference": 0.137, "mean_absolute_difference_as_percent_of_the_mean_size": 15.1, "mean_absolute_difference_in_changes_between_members_as_percent_of_their_mean_size": 4.9}, "rev-vdW-DF2 against r²SCAN+rVV10": {"on_each_member's_sign": {"agree": 3, "disagree": 0}, "on_each_pair's_order": {"agree": 3, "disagree": 0}, "mean_difference": 0.0833, "mean_absolute_difference_as_percent_of_the_mean_size": 9.2, "mean_absolute_difference_in_changes_between_members_as_percent_of_their_mean_size": 6.1}, "RPBE against r²SCAN+rVV10": {"on_each_member's_sign": {"agree": 3, "disagree": 0}, "on_each_pair's_order": {"agree": 3, "disagree": 0}, "mean_difference": 0.0467, "mean_absolute_difference_as_percent_of_the_mean_size": 65.7, "mean_absolute_difference_in_changes_between_members_as_percent_of_their_mean_size": 60.2}, "CCSD(T) on a cluster against r²SCAN+rVV10": {"on_each_member's_sign": {"agree": 1, "disagree": 0, "too_close_to_tell": 1}, "on_each_pair's_order": {"agree": 1, "disagree": 0}, "mean_difference": 0.09, "mean_absolute_difference_as_percent_of_the_mean_size": 17.5, "mean_absolute_difference_in_changes_between_members_as_percent_of_their_mean_size": 9.7}, "ωB97M-V on a cluster against r²SCAN+rVV10": {"on_each_member's_sign": {"agree": 1, "disagree": 0, "too_close_to_tell": 1}, "on_each_pair's_order": {"agree": 1, "disagree": 0}, "mean_difference": 0.07, "mean_absolute_difference_as_percent_of_the_mean_size": 13.6, "mean_absolute_difference_in_changes_between_members_as_percent_of_their_mean_size": 5.8}}}]}